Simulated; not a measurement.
{"formula": "Sr7Ca2", "space_group": "P-62m", "property": "relaxed structure and formation energy", "method": {"name": "r²SCAN", "program": "dft", "known_error": "On alloys and other crystals with few anions or none in our tests, it missed measured formation enthalpies by 0.05 eV per atom and volumes by 1.5% on average. Its competing phases and elements may have used any of our builds. Put on one zero, their energies agreed within 0.13 meV per atom in nine of ten, but about one magnetic run in fifty ended in another state."}, "notes": ["A learned potential took the relaxation's first steps, and DFT finished it. No distortion of lower symmetry was looked for, except any that an order of spins or orbitals brings, so the crystal may be unstable against one.", "The hull is built from a list of measured and predicted phases of these elements, in the same method. Most of those were relaxed by a learned potential and then loosely by DFT, which in a few left the potential's cell as it was.", "The states at the Fermi level are averaged over about 0.1 eV.", "A label such as Sr1 counts that element's sites, in the structure's order.", "The formation energy is relative to fcc Sr (ferromagnetic in r²SCAN, unlike the real metal; the moments lower that metal by about 8 meV per Sr atom) and fcc Ca."], "caution": "Some of these results are doubtful; see the notes after them.", "structure": {"cell": {"a": 11.631, "c": 4.144}, "sites": [["Sr", "1a", 0, 0, 0], ["Sr", "3f", 0.3602, 0, 0], ["Sr", "3g", 0.6871, 0, 0.5], ["Ca", "2d", "1/3", "2/3", 0.5]], "relaxed_in": "r²SCAN", "before_relaxation": {"source": "a calculated one from the Alexandria database", "space_group": "P-62m", "cell": {"a": 11.501, "c": 4.108}, "sites": [["Sr", "1a", 0, 0, 0], ["Sr", "3f", 0.36, 0, 0], ["Sr", "3g", 0.6874, 0, 0.5], ["Ca", "2d", "1/3", "2/3", 0.5]]}}, "values": {"formation_energy_eV_per_atom": 0.017, "energy_above_hull_meV_per_atom": 24, "cohesive_energy_eV_per_atom": 1.84, "band_gap_eV": 0.0, "states_at_fermi_level_per_eV_per_atom": 1.02, "unenhanced_sommerfeld_coefficient_mJ_per_K2_per_mol_of_atoms": 2.4, "density_g_per_cm3": 2.37, "volume_Å3_per_atom": 53.94, "magnetic_order": "antiferromagnetic", "kind_of_order_is_decided_in_this_method": true, "net_moment_μB_per_formula_unit": 0.0, "dimensions_of_bonding": 3, "is_polar": false, "nearest_neighbours_Å": {"Sr–Ca": 4.0, "Sr–Sr": 4.14}, "neighbours": {"Sr1": "11 Sr (2 at 4.14 and 9 at 4.19 Å)", "Sr2": "9 Sr at 4.14 to 4.45 Å and 4 Ca at 4.27 Å", "Sr3": "2 Ca at 4.00 Å and 10 Sr at 4.14 to 4.45 Å [anticuboctahedron]", "Ca": "9 Sr (3 at 4.00 and 6 at 4.27 Å) and 2 Ca at 4.14 Å"}, "lowest_mixture_of_other_formulas": [{"formula": "Sr2Ca", "space_group": "P-3m1", "share_of_atoms": 0.667, "formation_energy_eV_per_atom": -0.01, "structure_is_from": "our own calculations"}, {"formula": "Sr", "share_of_atoms": 0.333}], "energy_above_that_mixture_meV_per_atom": 24}, "notes_on_the_results": {"notes": ["Another structure of this formula, one from Alexandria in space group P-31m, lies 7 meV per atom below the crystal. That structure has a formation energy of 0.010 eV per atom and 53.6 Å³ per atom, and is listed with 9 atoms in its primitive cell. On its own mesh of k-points, that structure's gap is zero in r²SCAN.", "Only some starts reach its moments, and DFT often gives such a metal moments that the real one lacks, so this one's may not be real.", "In its magnetic order, a distortion shifts atoms by up to 0.03 Å, which is averaged out in the structure that is given."]}, "run_times": {"relaxation_and_ground_state": ["The learned potential PET-MAD, first guess at the structure, which DFT may not use (9 atoms): 13 s on 4 vCPUs (Intel Xeon).", "r²SCAN single point, 8 runs (9 atoms): from 15 s (81 k-points, light settings) to 72 s (144 k-points, spin-polarised, light settings) on 4 vCPUs (AMD EPYC), summing to 7.3 min.", "r²SCAN single point, 5 runs (18 atoms, spin-polarised): from 27 s (45 k-points, light settings) to 2.6 min (72 k-points, light settings) on 16 vCPUs (AMD EPYC), summing to 6.4 min.", "r²SCAN relaxation, 8 runs: from 11 s (9 atoms, 300 k-points, 2 steps) to 2.8 min (18 atoms, 96 k-points, spin-polarised, 2 steps) on 16 vCPUs (AMD EPYC), summing to 12 min.", "r²SCAN single point (18 atoms, 72 k-points, spin-polarised, light settings): 10 min on 16 vCPUs (AMD EPYC).", "r²SCAN single point with band energies (18 atoms, 96 k-points, bands at 84 k-points, spin-polarised): 2.6 min on 16 vCPUs (AMD EPYC).", "Together these used 8.8 vCPU-hours."]}}